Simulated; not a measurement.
{"formula": "La2Zr2O7", "space_group": "Fd-3m", "property": "relaxed structure and ground state", "method": {"name": "r²SCAN0", "program": "dft", "in_general": "The crystal is relaxed with density functional theory in a plane-wave PAW code, using r²SCAN0, a hybrid of r²SCAN with a quarter of exact exchange, with spin. DFT starts from a learned potential's guess (PET-MAD or PET-OMat) where that lies near the starting structure, and from the starting structure too where the guess goes far. A few collinear magnetic orders are tried wherever a moment survives, and the relaxation keeps the starting symmetry unless such an order lowers it. All this is at 0 K, for perfectly ordered crystals, without zero-point energy, spin–orbit coupling, a Hubbard U or long-range dispersion forces. Here r²SCAN relaxes each crystal first and searches its magnetic orders. r²SCAN0 then relaxes it again on a coarser k-mesh, and its energy is corrected to the usual mesh by the change that r²SCAN shows between the two. In HSE06, where we tested it, that leaves an error of about 2 meV per atom in an insulator, and up to 20 in a metal. Where both functionals give a crystal no moments and a gap of over 0.15 eV, and r²SCAN shows that the coarser mesh displaces its structure, that is corrected in the same way."}, "structure": {"origin_choice": 2, "cell": {"a": 10.77}, "sites": [["La", "16c", 0, 0, 0], ["Zr", "16d", 0.5, 0.5, 0.5], ["O", "8a", 0.125, 0.125, 0.125], ["O", "48f", 0.4187, 0.125, 0.125]], "relaxed_in": "r²SCAN0", "starting_structure": "a measured one from the Crystallography Open Database", "before_relaxation": {"space_group": "Fd-3m", "origin_choice": 2, "cell": {"a": 10.786}, "sites": [["La", "16c", 0, 0, 0], ["Zr", "16d", 0.5, 0.5, 0.5], ["O", "8a", 0.125, 0.125, 0.125], ["O", "48f", 0.42, 0.125, 0.125]]}}, "values": {"volume_Å3_per_atom": 14.2, "density_g_per_cm3": 6.09, "formation_energy_eV_per_atom": -3.888, "band_gap_eV": 6.8, "least_direct_gap_eV": 6.8, "magnetic_order": "none"}, "measured": ["Measured at an unlisted temperature: a = 10.786 Å (Deiseroth and Müller-Buschbaum, Zeitschrift für anorganische und allgemeine Chemie, 1970; COD 2002248). The relaxed volume is 0.4% smaller. In the measured cell, the relaxed fractional coordinates put every atom within 0.02 Å of its measured place."], "notes_on_the_results": {"notes": ["Relaxed La₂Zr₂O₇: space group Fd-3m, 22 atoms in the primitive cell, 14.20 Å³ per atom, 6.09 g/cm³", "Neighbours: La has 8 O (2 at 2.33 and 6 at 2.63 Å, the nearest two 180° apart). Zr has 6 O at 2.10 Å [ZrO₆ octahedron, angles 83 to 97°]. O1 has 4 La at 2.33 Å. O2 has 2 Zr at 2.10 Å (131° apart) and 2 La at 2.63 Å. The shortest La–La distance is 3.81 Å, La–Zr 3.81 Å and Zr–Zr 3.81 Å.", "Formation energy: −3.888 eV per atom, from double hcp La (space group P6_3/mmc), ω-Zr (space group P6/mmm; r²SCAN0 puts this form 18 meV per atom lower than hcp Zr) and O₂ molecules.", "Magnetism: no moments.", "r²SCAN had relaxed the crystal to 14.37 Å³ per atom.", "Band gap (r²SCAN0): 6.80 eV, direct, at Γ. On this structure r²SCAN's gap is 4.63 eV, and direct."]}, "run_times": {"this_calculation": ["r²SCAN single point, 4 runs (22 atoms): from 5 s (2×2×2 k-mesh) to 15 s (5×5×5 k-mesh) on 4 vCPUs, summing to 35 s.", "r²SCAN relaxation (22 atoms, 3×3×3 k-mesh, 5 steps): 6 s on 4 vCPUs (AMD EPYC 9R45).", "r²SCAN0 relaxation (22 atoms, 2×2×2 k-mesh, 4 steps): 29 s on 16 vCPUs (AMD EPYC).", "r²SCAN single point with band energies, 2 runs (22 atoms, 3×3×3 k-mesh): 5 s (bands at 5 k-points) and 9 s (bands at 20 k-points) on 4 vCPUs (AMD EPYC).", "r²SCAN0 single point (22 atoms, 16 k-points): 11 s on 16 vCPUs (Intel Xeon).", "Together these used 14 vCPU-minutes."]}}